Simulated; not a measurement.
{"formula": "C6H6ClO2PSn", "space_group": "P-1", "property": "phonon spectrum", "method": {"name": "harmonic phonons by finite displacements in r²SCAN+rVV10", "program": "Our DFT code for the forces and phonopy 4.13 for the interpolation, with our own scripts for the force constants and sums", "known_error": "In our tests of r²SCAN, 11 of 136 crystals with a measured structure had an imaginary mode, and in 7 crystals whose lowest mode was at 20i to 73i cm⁻¹, VASP's lay within 9 cm⁻¹ of it."}, "notes": ["The LO–TO splitting is from Born charges and ε∞ found by perturbation theory in our DFT code with r²SCAN.", "The zone's boundary is listed only where a wave doubles the cell.", "A negative frequency is an imaginary one.", "Wavevectors q are in the reciprocal axes of the conventional cell.", "The values leave out spin–orbit coupling.", "The remaining notes are on the crystal's structure and ground state.", "The gap in r²SCAN+rVV10 is typically 20 to 30% too narrow, by our tests."], "caution": "Some of these results are doubtful; see the notes after them.", "values": {"has_imaginary_modes": null, "highest_frequency_cm-1": 3176, "optical_frequencies_at_gamma_cm-1": [29, 44, 53, 55, 60, 76, 87, 95, 100, 100, 121, 122, 126, 136, 137, 140, 140, 151, 162, 171, 175, 202, 229, 234, 237, 249, 252, 343, 348, 396, 399, 420, 420, 453, 455, 466, 480, 546, 563, 626, 627, 710, 715, 719, 722, 762, 764, 879, 888, 940, 949, 963, 967, 998, 998, 1004, 1007, 1014, 1016, 1019, 1021, 1040, 1042, 1056, 1059, 1094, 1095, 1109, 1109, 1145, 1149, 1177, 1179, 1196, 1204, 1331, 1335, 1363, 1364, 1461, 1465, 1507, 1510, 1603, 1605, 1620, 1622, 2446, 2447, 3149, 3150, 3153, 3153, 3162, 3162, 3169, 3169, 3176, 3176], "frequencies_at_zone_boundary_cm-1": {"q = (0, 1/2, 1/2)": [-7, 29, 35, 37, 42, 43, 50, 60, 74, 84, 92, 98, 102, 113, 126, 130, 132, 136, 141, 144, 156, 161, 171, 175, 214, 224, 233, 245, 246, 260, 345, 347, 397, 398, 418, 422, 453, 458, 468, 478, 557, 566, 626, 627, 714, 715, 720, 721, 763, 764, 883, 884, 944, 945, 964, 965, 998, 998, 1003, 1008, 1015, 1015, 1019, 1020, 1040, 1046, 1057, 1061, 1094, 1095, 1108, 1109, 1147, 1148, 1177, 1177, 1199, 1205, 1332, 1334, 1362, 1365, 1463, 1463, 1509, 1509, 1603, 1605, 1620, 1623, 2447, 2448, 3149, 3150, 3152, 3153, 3162, 3162, 3169, 3169, 3176, 3176], "q = (0, 0, 1/2)": [16, 22, 24, 42, 50, 52, 53, 61, 71, 76, 98, 102, 103, 120, 123, 123, 133, 136, 141, 144, 151, 159, 168, 176, 215, 218, 232, 238, 246, 258, 344, 357, 396, 399, 419, 421, 455, 458, 470, 476, 545, 565, 626, 627, 711, 715, 718, 722, 762, 767, 879, 887, 942, 949, 965, 966, 998, 999, 1006, 1006, 1016, 1016, 1019, 1021, 1040, 1048, 1056, 1069, 1094, 1095, 1109, 1110, 1149, 1151, 1177, 1179, 1197, 1204, 1331, 1335, 1363, 1364, 1461, 1465, 1507, 1510, 1603, 1605, 1621, 1622, 2446, 2448, 3149, 3150, 3153, 3153, 3162, 3162, 3169, 3169, 3176, 3176], "q = (0, 1/2, 0)": [19, 37, 37, 39, 41, 42, 53, 62, 78, 83, 95, 99, 100, 120, 121, 127, 136, 137, 139, 143, 151, 160, 165, 179, 220, 223, 232, 244, 246, 256, 347, 349, 395, 400, 419, 421, 454, 458, 467, 478, 561, 562, 626, 627, 712, 714, 719, 721, 763, 764, 882, 884, 944, 945, 962, 971, 998, 999, 1005, 1007, 1015, 1016, 1019, 1021, 1043, 1044, 1059, 1059, 1095, 1095, 1109, 1110, 1146, 1153, 1177, 1178, 1199, 1203, 1332, 1333, 1362, 1365, 1463, 1463, 1509, 1509, 1603, 1605, 1620, 1622, 2447, 2447, 3149, 3150, 3152, 3153, 3162, 3162, 3169, 3169, 3176, 3176], "q = (1/2, 0, 0)": [42, 42, 53, 57, 59, 67, 70, 74, 78, 87, 88, 94, 101, 102, 109, 121, 132, 136, 156, 162, 164, 174, 183, 190, 213, 230, 233, 233, 262, 262, 321, 323, 394, 398, 408, 409, 455, 460, 472, 488, 549, 562, 627, 630, 719, 719, 721, 726, 774, 780, 862, 863, 948, 956, 962, 968, 992, 994, 999, 1004, 1013, 1013, 1026, 1028, 1029, 1034, 1053, 1054, 1097, 1099, 1142, 1145, 1150, 1161, 1176, 1181, 1196, 1200, 1332, 1335, 1366, 1367, 1461, 1463, 1506, 1509, 1604, 1605, 1622, 1622, 2446, 2446, 3148, 3148, 3154, 3154, 3162, 3164, 3169, 3169, 3175, 3176], "q = (1/2, 1/2, 0)": [43, 47, 53, 54, 61, 68, 72, 73, 79, 84, 85, 93, 96, 100, 111, 123, 127, 143, 154, 162, 167, 172, 183, 190, 217, 223, 233, 234, 262, 262, 320, 324, 395, 398, 407, 412, 453, 462, 472, 487, 550, 561, 627, 630, 718, 719, 722, 726, 772, 781, 862, 864, 952, 953, 962, 968, 992, 993, 999, 1003, 1013, 1013, 1026, 1027, 1030, 1033, 1053, 1054, 1097, 1098, 1143, 1144, 1149, 1162, 1176, 1180, 1197, 1198, 1334, 1334, 1366, 1366, 1462, 1462, 1507, 1508, 1604, 1605, 1621, 1622, 2446, 2446, 3148, 3148, 3154, 3154, 3163, 3164, 3169, 3169, 3175, 3176], "q = (1/2, 0, 1/2)": [46, 49, 50, 61, 62, 66, 68, 69, 82, 83, 88, 92, 96, 100, 113, 121, 133, 137, 158, 160, 162, 172, 184, 190, 215, 227, 232, 233, 262, 262, 320, 324, 395, 398, 406, 412, 455, 460, 474, 485, 550, 562, 628, 630, 719, 719, 720, 727, 774, 780, 862, 863, 949, 955, 964, 966, 992, 993, 999, 1003, 1013, 1013, 1027, 1028, 1029, 1034, 1053, 1053, 1097, 1099, 1143, 1144, 1150, 1161, 1177, 1182, 1194, 1200, 1332, 1335, 1365, 1367, 1461, 1463, 1506, 1509, 1604, 1605, 1622, 1622, 2446, 2446, 3148, 3148, 3154, 3154, 3162, 3164, 3169, 3169, 3175, 3176], "q = (1/2, 1/2, 1/2)": [47, 48, 49, 60, 61, 66, 68, 71, 83, 83, 88, 92, 96, 104, 109, 115, 133, 142, 156, 158, 164, 170, 183, 190, 221, 221, 234, 234, 262, 263, 321, 324, 395, 397, 407, 410, 455, 461, 474, 487, 548, 564, 628, 630, 719, 719, 723, 725, 772, 781, 862, 864, 952, 952, 964, 965, 993, 993, 999, 1003, 1013, 1013, 1026, 1026, 1030, 1034, 1053, 1054, 1097, 1098, 1142, 1145, 1150, 1161, 1177, 1180, 1196, 1198, 1333, 1334, 1366, 1366, 1462, 1462, 1507, 1508, 1604, 1605, 1621, 1622, 2446, 2446, 3148, 3148, 3154, 3154, 3163, 3164, 3169, 3169, 3175, 3176]}, "dispersion_cm-1": {"(ζ, 0, 0)": {"ζ = 0": [0, 0, 0, 30, 44, 53, 55, 60, 75, 88, 95, 100, 115, 121, 126, 126, 136, "…", 3162, 3169, 3169, 3176, 3176], "ζ = 1/4*": [20, 28, 40, 48, 53, 63, 70, 73, 81, 89, 93, 96, 108, 114, 117, "…", 3163, 3169, 3169, 3176, 3176], "ζ = 1/2": [42, 42, 53, 57, 59, 67, 70, 74, 78, 87, 88, 94, 101, 102, 109, "…", 3164, 3169, 3169, 3175, 3176]}, "(0, ζ, 0)": {"ζ = 0": [0, 0, 0, 29, 44, 53, 55, 62, 75, 93, 95, 100, 100, 121, 122, 126, 137, "…", 3162, 3169, 3169, 3176, 3176], "ζ = 1/4*": [15, 19, 29, 33, 43, 50, 53, 62, 74, 92, 94, 99, 102, 116, 124, "…", 3162, 3169, 3169, 3176, 3176], "ζ = 1/2": [19, 37, 37, 39, 41, 42, 53, 61, 78, 83, 95, 99, 100, 120, 121, "…", 3162, 3169, 3169, 3176, 3176]}, "(0, 0, ζ)": {"ζ = 0": [0, 0, 0, 29, 44, 53, 55, 60, 75, 88, 95, 100, 100, 121, 122, 126, 137, "…", 3162, 3169, 3169, 3176, 3176], "ζ = 1/4*": [10, 16, 25, 29, 47, 52, 55, 61, 76, 79, 98, 99, 103, 121, 122, "…", 3162, 3169, 3169, 3176, 3176], "ζ = 1/2": [16, 22, 24, 42, 50, 52, 53, 61, 71, 76, 98, 102, 103, 120, 123, "…", 3162, 3169, 3169, 3176, 3176]}}, "density_of_states": {"bin_width_cm-1": 200, "percent_of_modes": [24, 9, 9, 8, 8, 18, 5, 4, 4, 0, 0, 0, 2, 0, 0, 10], "percent_imaginary": "<0.1"}, "mean_frequency_cm-1": null, "zero_point_energy_meV_per_atom": null, "vibrational_entropy_J_per_K_mol_atoms": null, "isochoric_heat_capacity_J_per_K_mol_atoms": null}, "structure": {"cell": {"a": 5.451, "b": 8.597, "c": 9.201, "alpha": 102.98, "beta": 95.19, "gamma": 99.39}, "sites": [["Sn", "2i", 0.2194, 0.3175, 0.078], ["H", "2i", 0.1009, 0.6379, 0.5839], ["H", "2i", 0.0899, -0.0146, 0.3751], ["H", "2i", 0.2019, 0.237, 0.5821], ["H", "2i", 0.2085, 0.8927, 0.7873], ["H", "2i", 0.3285, 0.7182, 0.1994], ["H", "2i", 0.398, 0.5753, 0.3992], ["C", "2i", 0.2683, 0.0671, 0.3855], ["C", "2i", 0.2767, 0.7211, 0.5916], ["C", "2i", 0.3356, 0.8632, 0.7056], ["C", "2i", 0.3296, 0.208, 0.5006], ["C", "2i", 0.4361, 0.0311, 0.2823], ["C", "2i", 0.4434, 0.686, 0.4884], ["P", "2i", 0.3542, 0.851, 0.1326], ["O", "2i", 0.0989, 0.8519, 0.0512], ["O", "2i", 0.4289, 0.1552, 0.9597], ["Cl", "2i", 0.2219, 0.4619, 0.8646]], "relaxed_in": "r²SCAN+rVV10", "starting_structure": "a measured one from the Crystallography Open Database"}, "ground_state": {"method": "r²SCAN+rVV10", "program": "our DFT code", "energy_above_hull_meV_per_atom": 126, "magnetic_order": "none"}, "notes_on_the_results": {"notes": ["The force constants are from frozen waves at 8 distinct wavevectors, on a superlattice that is at least 10 Å across. One more wave was calculated, where the interpolation was imaginary.", "It isn't settled whether any mode is imaginary. The lowest calculated mode is 7i cm⁻¹ at q = (0, 1/2, 1/2). That mode's stiffness is within the calculation's noise of zero. It has 61% of its kinetic energy on C and 16% on Sn. H moves furthest.", "The optical frequencies at Γ are without the shift of the longitudinal modes, which takes none above the highest.", "The sums over the modes don't count as values, since they need every mode to be real, which is in doubt. With every imaginary mode taken as a real one of the same size, the sums over the zone give a mean frequency of 965 cm⁻¹, a zero-point energy of 179.5 meV per atom, and at 298 K an entropy of 14.1 and a heat capacity of 11.2 J/(K·mol of atoms). The lowest gap in the spectrum runs from 190 to 202 cm⁻¹.", "The dispersion's lines are in the reciprocal axes of the conventional cell, and run from Γ up to the wave that doubles the primitive cell. A point with * is interpolated, which is least sure for the lowest branches, and can make a real mode imaginary. At ζ = 0 the longitudinal modes have their shift for that direction. Here the interpolation may well make the lowest modes too soft. Only the lowest and the highest modes are listed, and … stands for the rest.", "The remaining notes are on the crystal's structure and ground state.", "Its volume ends 5% smaller than in the measured structure from which it began. The calculation leaves out thermal and zero-point expansion."]}, "run_times": {"this_property": ["Our DFT code, r²SCAN+rVV10 single point, 512 runs: from 8 s (34 atoms, 32 k-points) to 2.7 min (170 atoms, 8 k-points) on 16 vCPUs, summing to 4.2 h.", "Our DFT code, r²SCAN DFPT permittivity and Born charges with their ground state (34 atoms, 30 k-points, further k-points of its own for the field's response): 40 s on 16 vCPUs (Intel Xeon).", "phonopy, phonon spectrum and thermal properties from given force constants (34 atoms): 19 s on 4 vCPUs (AMD EPYC).", "phonopy, phonon density of states from given force constants (34 atoms): 7 s on 4 vCPUs (AMD EPYC).", "phonopy, phonon dispersion from given force constants (34 atoms): 2 s on 4 vCPUs (AMD EPYC).", "Together these used 68 vCPU-hours."]}}